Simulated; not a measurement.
{"formula": "Rb3TlPu2O9", "space_group": "P-3m1", "property": "magnetic ground state among collinear orders", "method": {"name": "r²SCAN+U (U = 1 eV on Pu)", "program": "dft", "known_error": "Our tests don't give its error for the magnetic order of a compound of Np or Pu, and it can choose the wrong order, or give one to a crystal that really has none."}, "notes": ["The moments are spins alone, and a site's is that within a sphere whose radius is about 0.4 of its atom's shortest bond.", "A label such as O2 counts that element's sites, in the structure's order.", "The values with spin–orbit coupling rest on a further run, with no atom moved and the spins started along c. All the others leave it out. A small change in an actinide's spin doesn't show that the coupling matters little.", "The moments on plutonium are the spins alone, without the orbital moment, which opposes the spin and is usually as large or larger. The real moments on plutonium, and their order, may be quite different, or they may vanish.", "The ground state's two gaps alone don't show whether spin–orbit coupling has inverted the bands.", "With spin–orbit coupling a gap in r²SCAN+U is usually too narrow, unless the bands are inverted, so it needn't be nearer the real one than the gap without."], "caution": "Some of these results are doubtful; see the notes after them.", "structure": {"cell": {"a": 6.18, "c": 7.744}, "sites": [["Rb", "1a", 0, 0, 0], ["Rb", "2d", "1/3", "2/3", 0.348], ["Tl", "1b", 0, 0, 0.5], ["Pu", "2d", "1/3", "2/3", 0.8488], ["O", "3e", 0.5, 0, 0], ["O", "6i", 0.1864, 0.8136, 0.7041]], "relaxed_in": "r²SCAN+U (U = 1 eV on Pu)", "starting_structure": "a calculated one from the Alexandria database"}, "values": {"magnetic_order": "antiferromagnetic", "kind_of_order_is_decided_in_this_method": false, "net_moment_μB_per_formula_unit": 0.0, "site_moments_μB": {"Pu": [1.49, -1.49], "O2": [0.13, -0.13]}, "with_spin_orbit": {"sizes_of_spin_moments_μB": {"Pu": 1.34}}, "without_it_on_the_same_k_points": {"sizes_of_spin_moments_μB": {"Pu": 1.49}}, "list_of_orders": [{"order": "the ground state's order (spins opposed in all of the Pu–Pu pairs at 4.26 Å and all at 6.53 Å)", "energy_meV_per_magnetic_atom": -58}, {"order": "spins opposed in 2/3 of the Pu–Pu pairs at 4.26 Å and 1/3 at 6.53 Å", "energy_meV_per_magnetic_atom": -44}, {"order": "spins opposed in 1/3 of the Pu–Pu pairs at 4.26 Å and 1/3 at 6.53 Å", "energy_meV_per_magnetic_atom": -34}, {"order": "spins opposed in 2/3 of the Pu–Pu pairs at 4.26 Å and 2/3 at 6.53 Å", "energy_meV_per_magnetic_atom": -33}, {"order": "parallel spins", "energy_meV_per_magnetic_atom": 0}]}, "ground_state": {"method": "r²SCAN+U", "program": "dft", "energy_above_hull_meV_per_atom": 124}, "notes_on_the_results": {"notes": ["By their coarse meshes of k-points, the list's energies can be several meV off.", "The magnetic order is undecided, since a last start reached a state below the one that is given, and no other orders were tried there. Spins are opposed in all of the Pu–Pu pairs at 4.27 Å and in none at 6.18 Å. The spins form alternating (001) layers, 2.3 to 5.4 Å apart. The pairs that O bridges at over 140° are Pu–O–Pu at 4.27 Å (180°), all opposed.", "This is the lowest state, but for one that is told of below, found from ten collinear starts. The list's distances and energies, per Pu, are from rougher runs with fewer k-points, on the structure relaxed from parallel spins. With the two compared states relaxed and with the full k-points, this state lies 62 meV per Pu below parallel spins. The list leaves out further states, from −31 up.", "Relaxed from the opposed order's symmetrised structure, with the net moment held at 4 μB in the primitive cell, the crystal reaches a state with parallel spins that lies 332 meV per Pu below the state that is given, with a gap of about 1.0 eV. That shifts atoms by up to 0.26 Å, and the gain includes any tilts or other moves that come with it. So it would distort, and the values are the undistorted crystal's.", "The electrons with a U may settle in several states, and this is the lowest that a search found in this cell."]}}